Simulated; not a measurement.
{"formula": "Sb2TeS5", "space_group": "Cmcm", "property": "Seebeck coefficient against doping and temperature", "of": {"carriers": "electrons"}, "method": {"name": "Boltzmann equation at a constant relaxation time, on r²SCAN's bands with spin–orbit coupling and without rVV10", "program": "The DFT code and BoltzTraP2 26.3.1", "known_error": "In our tests on 18 doped crystals with gaps under 1 eV in r²SCAN, it missed 76 measured coefficients by 24 μV/K in the median, and nine in ten by under 100. Our checks add no k-points between the lines that a note describes, so a value can occasionally be off by several times what they show, above all where many bands cross near an edge, as in a supercell."}, "notes": ["The undoped values hang on the gap, and the coefficient above all on the assumption that electrons and holes have the same relaxation time. At 300 K they hold only for a perfect crystal, since a real one's defects can outnumber so few carriers.", "Each mass is that of one parabolic band with as many electrons and the same conductivity or Seebeck coefficient. Those are of the electrons alone, and count the undoped crystal's own among them.", "While one sign of carrier conducts, the coefficient depends on how the relaxation time changes with energy, and not on its length. The second set of values has scattering in proportion to the density of states, which in doped crystals missed measurements by more, nearly always falling short, and sometimes had the wrong sign.", "The highest power factor is sought among the dopings of 10¹⁷ to 10²¹ per cm³ that give the coefficient the carriers' own sign, and leave the Fermi level within 0.5 eV of the gap.", "Doping only moves the Fermi level in the static crystal's bands, which is crude at 10²¹ per cm³. Phonon drag and polarons are left out, and whether the crystal can be so doped or so heated isn't calculated.", "The remaining notes are on the crystal's structure and ground state.", "Without spin–orbit coupling, a narrow gap in r²SCAN+rVV10 of a compound of Sb, Te, Hg or Tl can be too wide as well as too narrow."], "caution": "Some of these results are doubtful; see the notes after them.", "values": {"net_doping_per_cm3": [1e+18, 1e+19, 1e+20, 1e+21], "seebeck_coefficient_microvolt_per_K": {"300 K": [-453, -259, -90, -6], "600 K": [-330, -334, -160, -12], "900 K": [-224, -260, -199, -21]}, "seebeck_coefficient_with_scattering_by_density_of_states_microvolt_per_K": {"300 K": [-407, -218, -62, -10], "600 K": [-388, -295, -119, -16], "900 K": [-292, -280, -165, -20]}, "seebeck_coefficient_by_axis_microvolt_per_K": {"a": {"300 K": [-455, -260, -92, -6], "600 K": [-347, -338, -163, -12], "900 K": [-244, -273, -202, -21]}, "b": {"300 K": [-396, -205, -66, 1], "600 K": [411, -136, -122, -21], "900 K": [388, 338, -84, -74]}, "c": {"300 K": [-434, -239, -59, 18], "600 K": [-264, -284, -97, 40], "900 K": [-75, -137, -118, 47]}}, "conductivity_over_relaxation_time_1e18_per_ohm_m_s": {"300 K": [0.19, 1.8, 16, 110], "600 K": [0.43, 1.7, 15, 100], "900 K": [2.4, 3.1, 15, 97]}, "conductivity_over_relaxation_time_by_axis_1e18_per_ohm_m_s": {"a": {"300 K": [0.52, 5.2, 46, 320], "600 K": [1.2, 4.8, 44, 310], "900 K": [6.8, 8.8, 42, 290]}, "b": {"300 K": [0.0036, 0.032, 0.17, 0.51], "600 K": [0.022, 0.024, 0.15, 0.53], "900 K": [0.15, 0.12, 0.14, 0.59]}, "c": {"300 K": [0.036, 0.34, 2.4, 1.4], "600 K": [0.064, 0.24, 1.8, 1.5], "900 K": [0.3, 0.36, 1.3, 1.5]}}, "undoped_seebeck_coefficient_microvolt_per_K": {"300 K": -413, "600 K": -266, "900 K": -218}, "undoped_seebeck_coefficient_with_scattering_by_density_of_states_microvolt_per_K": {"300 K": -619, "600 K": -384, "900 K": -292}, "undoped_seebeck_coefficient_by_axis_microvolt_per_K": {"a": {"300 K": -448, "600 K": -290, "900 K": -239}, "b": {"300 K": 676, "600 K": 474, "900 K": 392}, "c": {"300 K": -454, "600 K": -192, "900 K": -65}}, "undoped_conductivity_over_relaxation_time_1e18_per_ohm_m_s": {"300 K": 0.0021, "600 K": 0.35, "900 K": 2.4}, "undoped_conductivity_over_relaxation_time_by_axis_1e18_per_ohm_m_s": {"a": {"300 K": 0.0058, "600 K": 0.97, "900 K": 6.7}, "b": {"300 K": 0.0002, "600 K": 0.026, "900 K": 0.16}, "c": {"300 K": 0.00039, "600 K": 0.054, "900 K": 0.3}}, "undoped_carriers_of_each_sign_per_cm3": {"300 K": 8600000000000000.0, "600 K": 1.7e+18, "900 K": 1.3e+19}, "fermi_level_above_the_conduction_band_bottom_eV": {"300 K": [-0.07, -0.01, 0.09, 0.44], "600 K": [-0.16, -0.08, 0.07, 0.44], "900 K": [-0.15, -0.12, 0.03, 0.44]}, "conductivity_mass_in_electron_masses": {"300 K": [0.15, 0.15, 0.17, 0.26], "600 K": [0.17, 0.17, 0.18, 0.27], "900 K": [0.19, 0.19, 0.2, 0.29]}, "seebeck_mass_in_electron_masses": {"300 K": [0.73, 0.73, 0.69, null], "600 K": [0.72, 0.72, 0.73, 0.19], "900 K": [0.71, 0.71, 0.7, 0.23]}, "highest_power_factor_over_relaxation_time_1e10_W_per_m_K2_s": {"300 K": 16, "600 K": 40, "900 K": 61}, "doping_at_that_power_factor_per_cm3": {"300 K": 4e+19, "600 K": 1e+20, "900 K": 2e+20}, "seebeck_coefficient_at_that_power_factor_microvolt_per_K": {"300 K": -154, "600 K": -138, "900 K": -158}, "gap_of_these_bands_eV": 0.42}, "structure": {"cell": {"a": 5.376, "b": 14.383, "c": 12.362}, "sites": [["Sb", "8f", 0, 0.1677, 0.0648], ["Te", "4c", 0, 0.8305, 0.25], ["S", "4c", 0, 0.289, 0.25], ["S", "8f", 0, 0.0589, 0.609], ["S", "8f", 0, 0.3082, 0.5488]], "relaxed_in": "r²SCAN+rVV10", "starting_structure": "a calculated one from the Alexandria database"}, "ground_state": {"method": "r²SCAN+rVV10", "program": "dft", "energy_above_hull_meV_per_atom": 120, "magnetic_order": "none"}, "notes_on_the_results": {"notes": ["The undoped crystal's own electrons and holes change the coefficient by 10 μV/K or more up to 10¹⁸ per cm³ at 600 K and up to 10¹⁹ at 900 K, and the second set's often at heavier doping and lower temperature too. Those values hang on the gap, and on giving electrons and holes the same relaxation time. r²SCAN usually makes a gap too narrow.", "The bands have a gap of 0.42 eV, against a gap of 0.43 eV without spin–orbit coupling.", "The sums count the calculated bands' states within 1.2 eV of the band edges, with BoltzTraP2's limit on the Fermi function's argument (fd._FD_XMAX) set to 60. For the second set, our script finds the mean squared velocity at each energy in bins of 0.005 meV, on up to eight randomly shifted k-meshes.", "BoltzTraP2 interpolated the bands from 1,000 k-points that symmetry leaves distinct, and misses further points near the edges by about 2 meV. The crystal's lattice planes lie up to 12.4 Å apart, so each k-point near a band edge was put on a line of 16 across the zone, at right angles to those planes. As a check, the sums were repeated with lines of half as many, and with a Fourier series that is smoother from one line to the next, each time with other random shifts. That changes the given tables of Seebeck coefficients and conductivities by 5% or less, with a coefficient's size taken as at least 86 μV/K and at most 500. A Seebeck mass is also null where the coefficient is under 10 μV/K in size.", "The values without an axis are for grains of all orientations side by side. It can conduct under 5% as well along b and along c as it does at best, so the coefficient there is of little use, and a few carriers of the other sign can set it."]}, "run_times": {"this_property": ["r²SCAN single point, 2 runs (16 atoms): 10 s (24 k-points) and 17 s (80 k-points) on 4 vCPUs (AMD EPYC).", "r²SCAN single point with band energies, 3 runs (16 atoms, 72 k-points): from 7 s (bands at 23 k-points) to 13 s (bands at 73 k-points) on 16 vCPUs (AMD EPYC), summing to 27 s.", "r²SCAN+SOC single point with band energies, 5 runs (16 atoms, 48 k-points): from 26 s (bands at 23 k-points) to 1.8 min (bands at 133 k-points) on 16 vCPUs (AMD EPYC), summing to 6.4 min.", "r²SCAN+SOC single point with band energies, 3 runs (16 atoms, 48 k-points, bands at 170 k-points): 2.7 to 3.3 min each on 16 vCPUs (Intel Xeon), summing to 9.2 min.", "BoltzTraP2, band interpolation and Boltzmann transport, 3 runs (16 atoms, 12 bands): from 13 s to 23 s (both of those: 1,000 irreducible k-points) on 4 vCPUs, summing to 55 s.", "Together these used 4.4 vCPU-hours."]}}